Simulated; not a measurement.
{"formula": "Ca2Au3Ga4Sb", "space_group": "P-4m2", "property": "Mössbauer parameters", "of": {"nucleus": "197Au"}, "method": {"name": "r²SCAN", "program": "dft", "known_error": "Those of linear gold(I) were 11 to 38% too small, and those of square-planar gold(III) up to 1.9 mm/s off, most of all where the measured one is near zero."}, "notes": ["Spin–orbit coupling is left out, which can move the gradients at and beside Au and Sb. In our tests it moved some heavy elements' by next to nothing, and Bi's in Bi₂Se₃ by over half.", "The line was fitted to shifts from −1.47 to +2.45 mm/s, so one outside that range may be further off."], "values": {"sites": {"Au1": {"isomer_shift_mm_per_s": null, "quadrupole_splitting_mm_per_s": -1.45, "Vzz_1e21_V_per_m2": -13.7, "asymmetry": 0, "Vzz_axis": "along c"}, "Au2": {"isomer_shift_mm_per_s": null, "quadrupole_splitting_mm_per_s": -0.57, "Vzz_1e21_V_per_m2": -5.34, "asymmetry": 0.21, "Vzz_axis": "along c (towards a neighbouring Ga)"}}}, "structure": {"cell": {"a": 4.34, "c": 11.248}, "sites": [["Ca", "2g", 0, 0.5, 0.2631], ["Au", "1a", 0, 0, 0], ["Au", "2g", 0, 0.5, 0.629], ["Ga", "1c", 0.5, 0.5, 0.5], ["Ga", "1d", 0, 0, 0.5], ["Ga", "2g", 0, 0.5, 0.8492], ["Sb", "1b", 0.5, 0.5, 0]], "relaxed_in": "r²SCAN", "starting_structure": "a calculated one from the Alexandria database"}, "ground_state": {"method": "r²SCAN", "program": "dft", "energy_above_hull_meV_per_atom": 80, "magnetic_order": "none"}, "notes_on_the_results": {"notes": ["The parameters are for atoms at rest. Velocities are for the γ ray of 77.3 keV. The splitting has the sign of eQVzz, for the ground level's tabulated quadrupole moment Q of +547 mb (Stone, IAEA, INDC(NDS)-0833, 2021). A site's number counts its element's sites in the structure's order.", "At Au1 the isomer shift comes out as +2.88 mm/s.", "At Au2 the isomer shift comes out as +4.42 mm/s.", "By Löwdin's projections in the DFT code, Au1's d orbitals hold 9.64 electrons, and dxy + dx²−y² − (dxz + dyz)/2 − dz² is +0.02, with z along the axis of Vzz; Au2's d orbitals hold 9.56 electrons, and dxy + dx²−y² − (dxz + dyz)/2 − dz² is 0.00, with z along the axis of Vzz. These counts move charge from anions to cations, so they compare only between sites with like neighbours, and to about 0.03 electron. A positive imbalance makes Vzz more positive, but uneven p orbitals, which aren't counted, often outweigh it.", "The isomer shift is against a source in Pt, from the density at the nucleus by a straight line that is fitted to the measured shifts of 12 sites. It misses those by nearly a fifth of their range, so the shift isn't given as a value."]}, "run_times": {"this_property": ["r²SCAN single point with electric field gradients (10 atoms, 1,960 k-points): 92 s on 4 vCPUs (Intel Xeon).", "r²SCAN single point with electric field gradients on a coarser k-mesh as a check (10 atoms, 864 k-points): 87 s on 4 vCPUs (Intel Xeon).", "r²SCAN single point (10 atoms, 384 k-points): 38 s on 4 vCPUs (AMD EPYC).", "Together these used 14 vCPU-minutes."]}}